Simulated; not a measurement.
{"formula": "Cd0.875Zn0.125GeP2", "space_group": "I-42d", "property": "random alloy", "of": {"alloy": "Cd1-xZnxGeP2", "x": 0.125}, "method": {"name": "r²SCAN on a special quasirandom cell of 128 atoms, at 0 K and without the entropy of mixing; the gap is HSE06's without spin–orbit coupling, self-consistent on one k-point, plus what a dense mesh adds in the end members, and with degenerate band edges averaged", "program": "The DFT code, and icet 4.0 for the arrangement", "known_error": "In our tests on 14 alloys of tetrahedral semiconductors, the gap (with spin–orbit coupling, where that was calculated) was on average 0.2 eV narrower than the measured one (mostly at low temperature); and six alloys' interaction parameters lay on average 0.03 eV from those fitted to phase diagrams, usually above."}, "notes": ["A point with no name holds a band edge of an end member, and in the alloy may lie on a valley's slope.", "In our tests two codes' mixing energies differed by up to 1.3 meV per atom, which here would be 0.05 eV in the interaction parameter.", "The cell holds only 4 Zn atoms, so it is a rough stand-in for a random alloy, above all for the bowing.", "The distances are means over each shared site's 4 nearest atoms.", "Our list of phases has no other structure of this formula, so none was compared.", "Coordinates of k are in the reciprocal axes of the conventional cell."], "values": {"band_gap_eV": 1.72, "band_gap_with_spin_orbit_eV": 1.72, "gap_type": "direct", "valence_top_at": "Γ", "conduction_bottom_at": "Γ", "gaps_to_the_conduction_edge_at_other_points_eV": {"zone-boundary point k = (0.5, 0.5, 0)": 1.94, "near k = (0.14, 0, 1)": 2.06}, "bowing_at_this_x_eV": 0.37, "end_members_gaps_in_this_structure_eV": {"CdGeP2": 1.67, "ZnGeP2": 1.89}, "mixing_energy_meV_per_atom": 4.9, "interaction_parameter_eV_per_shared_site": 0.179, "formation_energy_eV_per_atom": -0.181, "density_g_per_cm3": 4.52, "volume_Å3_per_atom": 22.13, "volume_above_vegards_law_percent": 0.0, "mean_nearest_neighbour_distances_Å": {"Cd–P": 2.56, "Zn–P": 2.41}}, "structure": {"cell": {"a": 5.717, "c": 10.835}, "sites": [[{"Cd": 0.875, "Zn": 0.125}, "4a", 0, 0, 0], ["Ge", "4b", 0, 0, 0.5], ["P", "8d", 0.2799, 0.25, 0.125]], "relaxed_in": "r²SCAN", "starting_structure": "one between the relaxed CdGeP2 and ZnGeP2, both begun in the structure of CdGeP2, which is a measured one from the Crystallography Open Database"}, "ground_state": {"method": "r²SCAN", "program": "dft", "energy_above_hull_meV_per_atom": 5}, "notes_on_the_results": {"notes": ["Two conduction states at Γ cross in this series. One is zinc blende's s-like state, which is the lower of the two in CdGeP2. The cations' order folds the other to Γ from zinc blende's zone boundary, and it's the lower in ZnGeP2, whose least gap needn't be at Γ. This cell's edge is the s-like one, by an unfolding of its semilocal levels onto zinc blende, with the shift that HSE06 gives them in the end members. The bowing is taken between the end members' HSE06 gaps to that same state, which are 1.67 eV in CdGeP2 and 2.36 in ZnGeP2.", "The structure is the supercell's average, in CdGeP2's symmetry, and the atoms lie up to 0.15 Å from its sites. A learned potential took the relaxation's first steps, and DFT finished it.", "The formation energy is relative to hcp Cd, hcp Zn, diamond Ge and black P (measured enthalpies start from red P or else from white P, which lies higher)."]}, "run_times": {"this_property": ["r²SCAN single point, 7 runs (8 atoms): from 6 s (75 k-points, spin-polarised) to 13 s (128 k-points) on 4 vCPUs (AMD EPYC), summing to 62 s.", "r²SCAN relaxation, 3 runs (8 atoms): from 6 s (75 k-points, 4 steps) to 7 s (36 k-points, 5 steps) on 4 vCPUs (AMD EPYC), summing to 20 s.", "r²SCAN relaxation (128 atoms, 2×2×2 k-mesh, 4 steps): 2.9 min on 16 vCPUs (AMD EPYC).", "r²SCAN single point with band energies, 6 runs (8 atoms): from 4 s (75 k-points, bands at 3 k-points) to 12 s (75 k-points, bands at 62 k-points) on 4 vCPUs (AMD EPYC), summing to 45 s.", "r²SCAN single point with band energies (128 atoms, 1 k-point, bands at 6 k-points): 86 s on 16 vCPUs (AMD EPYC).", "The learned potential PET-MAD, first guess at the structure, which DFT may not use (8 atoms): 14 s on 4 vCPUs (AMD EPYC).", "The learned potential PET-MAD, relaxations of the shaken end members, with the choice of their supercell (128 atoms): 78 s on 4 vCPUs (AMD EPYC).", "HSE06 single point with band energies, 4 runs (8 atoms, bands at 4 k-points): from 18 s (16 k-points) to 31 s (5×5×5 k-mesh) on 16 vCPUs (AMD EPYC), summing to 95 s.", "icet and the learned potential PET-MAD, search for a special quasirandom structure, and its relaxation to start DFT from (128 atoms): 77 s on 4 vCPUs (AMD EPYC).", "r²SCAN+SOC single point with band energies, 2 runs (8 atoms, 16 k-points, bands at 4 k-points): 14 to 18 s each on 4 vCPUs (AMD EPYC).", "HSE06 single point with unfolded bands (128 atoms, 1 k-point, bands at 3 k-points): 32 min on 32 vCPUs (AMD EPYC).", "HSE06 single point with unfolded bands, 2 runs (8 atoms, 16 k-points, bands at 2 k-points): 89 s to 1.9 min each on 16 vCPUs (Intel Xeon).", "r²SCAN single point with unfolded bands, 3 runs (bands at 2 k-points): from 7 s (8 atoms, 16 k-points) to 3.6 min (128 atoms, 1 k-point) on 16 vCPUs (Intel Xeon), summing to 3.9 min.", "Together these used 21 vCPU-hours.", "Its runs, timed or not, include those on its pure end members."]}}